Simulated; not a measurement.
{"formula": "Sr3BiMnO6", "space_group": "P2_1/c", "property": "effective masses", "method": {"name": "r²SCAN+U without spin–orbit coupling or phonons, as the bare bands' conductivity masses, averaged over each edge's carriers at 300 K", "program": "The DFT code and BoltzTraP2 26.3.1"}, "notes": ["A carrier's mass is the harmonic mean over directions.", "The distance to the next band is the least at one k-point, among the states within 0.1 eV of the edge.", "The moments are held in their order, which a real crystal may have lost at 300 K. Another order, even of nearly the same energy, can halve or double a heavy mass.", "Values are capped at 50 mₑ. A heavier mass is only rough, and the interpolation's noise can make it far too light.", "These masses can depend strongly on the U, and with the same U two codes differed by a quarter in one of our tests. Real carriers in such a crystal may hop as small polarons, which are left out.", "Coordinates of k are in the reciprocal axes of the conventional cell.", "The remaining notes are on the crystal's structure and ground state.", "In our tests on oxides, the gap in r²SCAN with a U missed measured ones by 0.5 eV on average, and was about as often too wide as too narrow.", "r²SCAN+U can choose the wrong magnetic order, or give one to a crystal that really has none."], "caution": "Some of these results are doubtful; see the notes after them.", "structure": {"cell": {"a": 5.282, "b": 24.058, "c": 7.469, "beta": 134.74}, "sites": [["Sr", "4e", 0.2527, 0.0569, 0.2615], ["Sr", "4e", 0.2357, 0.6715, 0.2286], ["Sr", "4e", 0.2386, 0.6723, 0.7301], ["Bi", "4e", 0.2555, 0.0589, 0.7454], ["Mn", "4e", 0.2631, 0.2447, 0.2694], ["O", "4e", 0.1586, 0.5621, 0.1502], ["O", "4e", 0.2752, 0.1455, 0.7789], ["O", "4e", 0.2592, 0.1542, 0.2638], ["O", "4e", 0.2632, 0.2493, 0.5196], ["O", "4e", 0.2365, 0.7507, 0.4802], ["O", "4e", 0.3288, 0.5525, 0.7417]], "relaxed_in": "r²SCAN+U (U = 1.7 eV on Mn)", "starting_structure": "a calculated one from the Materials Project"}, "values": {"electron_mass_mₑ": 0.59, "electron_masses_by_direction_mₑ": {"at 4° from the normal to the ab plane": 0.39, "at 4° from a": 0.4, "along b": "over 50"}, "electron_density_of_states_mass_mₑ": 1.2, "effective_density_of_conduction_states_at_300_K_per_cm3": 3.4e+19, "conduction_bottom_at": "Γ", "distance_to_the_next_conduction_band_of_its_spin_eV": 0.0, "hole_mass_mₑ": 4.7, "hole_masses_by_direction_mₑ": {"at 13° from the normal to the bc plane": 4.1, "at 13° from c": 4.7, "along b": 5.7}, "hole_density_of_states_mass_mₑ": 5.0, "effective_density_of_valence_states_at_300_K_per_cm3": 2.8e+20, "valence_top_at": "zone-boundary point k = (0.5, 0, −0.5)", "distance_to_the_next_valence_band_of_its_spin_eV": 0.0}, "ground_state": {"method": "r²SCAN+U", "program": "dft", "energy_above_hull_meV_per_atom": 0, "magnetic_order": "antiferromagnetic"}, "notes_on_the_results": {"notes": ["Electrons, whose edge lies at Γ: 0.39 mₑ at 4° from the normal to the ab plane, 0.40 at 4° from a and over 100000 along b, with a harmonic mean of 0.59. Their density-of-states mass, with all bands and valleys, is 1.23 mₑ. Two bands of one spin meet at the edge, to within 5 meV.", "The gap of these bands, 1.43 eV, is well under HSE06's, 2.88, but HSE06 can overstate the gaps of such compounds, so either may be the nearer."], "on_the_method": {"known_error": "We have no test on magnets or on bands as narrow as its holes', whose masses depend strongly on the functional and the U, and whose real carriers often hop as small polarons."}}, "run_times": {"this_property": ["r²SCAN+U single point with band energies, 6 runs (44 atoms, 60 k-points, spin-polarised): from 2.7 min (bands at 42 k-points) to 12 min (bands at 320 k-points) on 16 vCPUs (AMD EPYC), summing to 45 min.", "BoltzTraP2, band interpolation and Boltzmann transport (44 atoms, 8 bands, 535 irreducible k-points): 11 s on 4 vCPUs (AMD EPYC).", "Together these used 12 vCPU-hours."]}}